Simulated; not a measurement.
{"formula": "CuGaTeSe", "space_group": "Cc", "property": "dielectric response", "method": {"name": "r²SCAN perturbation theory for the field, and r²SCAN+rVV10 finite displacements for the vibrations, at 0 K", "program": "dft"}, "notes": ["In our tests on crystals that have gaps under 1.5 eV and no Pb or Bi, the electronic permittivity was up to 40% off.", "Our six compounds of Cu had electronic permittivities 15 to 38% too high.", "The indices and the reflectance, at normal incidence, hold well below the gap and above the vibrations, and the polarisability is by Clausius and Mossotti's relation. A single permittivity is a mean over directions, and the single index and the reflectance follow from the mean electronic permittivity. The principal indices are listed lowest first, and the birefringence is their spread.", "Tensors have x along a and y in the plane of a and b, and a Born tensor is that of the atom at its site's listed position, with a row for each direction of the field.", "The listed frequencies are harmonic, at Γ and transverse, with each degenerate set given once. Stability away from Γ wasn't calculated.", "The static permittivity is for a cell that keeps its shape, so it leaves out any part from a piezoelectric strain.", "The values leave out spin–orbit coupling.", "The remaining notes are on the crystal's structure and ground state.", "r²SCAN+rVV10 puts Cu's and Ag's filled d levels too high, so such a compound's gap is typically 0.6 to 1.1 eV too narrow, and can close."], "caution": "Some of these results are doubtful; see the notes after them.", "structure": {"cell": {"a": 8.189, "b": 8.187, "c": 7.026, "beta": 125.01}, "sites": [["Cu", "4a", 0, 0.138, 0], ["Ga", "4a", 0.0242, 0.3854, 0.4995], ["Te", "4a", 0.1337, 0.1195, 0.7503], ["Se", "4a", 0.1417, 0.3725, 0.2492]], "relaxed_in": "r²SCAN+rVV10", "starting_structure": "a calculated one from the Open Quantum Materials Database"}, "values": {"static_permittivity": 12.8, "electronic_permittivity": 10.6, "ionic_permittivity": 2.14, "refractive_index": 3.26, "principal_refractive_indices": [3.227, 3.252, 3.309], "birefringence": 0.083, "reflectance_below_the_gap": 0.282, "electronic_polarisability_Å3_per_formula_unit": 17.6, "static_permittivity_tensor": [[12.4, 0, -0.2], [0, 12.5, 0], [-0.2, 0, 13.4]], "electronic_permittivity_tensor": [[10.6, 0, -0.2], [0, 10.6, 0], [-0.2, 0, 10.8]], "born_charges_e": [{"site": "Cu", "mean": 0.8, "tensor": [[0.81, 0.16, 0.09], [-0.16, 0.78, 0.07], [0.01, -0.02, 0.81]]}, {"site": "Ga", "mean": 2.63, "tensor": [[2.55, -0.29, -0.07], [0.29, 2.56, 0.01], [0.03, 0.01, 2.78]]}, {"site": "Te", "mean": -1.4, "tensor": [[-1.4, 0.22, -0.5], [0.27, -1.42, 0.3], [-0.45, 0.24, -1.39]]}, {"site": "Se", "mean": -2.02, "tensor": [[-1.95, -0.25, 0.48], [-0.28, -1.93, 0.68], [0.41, 0.58, -2.2]]}], "infrared_active_frequencies_cm-1": [62, 62, 80, 84, 85, 89, 151, 151, 159, 161, 171, 172, 174, 190, 197, 207, 214, 222, 225, 233, 238], "permittivity_that_each_adds": [0.0, 0.0, 0.11, 0.0, 0.0, 0.0, 0.01, 0.01, 0.01, 0.0, 0.01, 0.0, 0.12, 0.09, 0.35, 0.21, 0.03, 0.39, 0.15, 0.55, 0.11], "other_optical_frequencies_cm-1": [], "highest_polar_longitudinal_frequency_cm-1": 251}, "ground_state": {"method": "r²SCAN+rVV10", "program": "dft", "energy_above_hull_meV_per_atom": 14, "magnetic_order": "none"}, "notes_on_the_results": {"notes": ["The least direct gap is only 0.67 eV in r²SCAN, whose gaps are usually too narrow, so the electronic permittivity and the figures that follow from it may be too large. In our tests r²SCAN's ε∞ was 7% above measurement in GaAs, but 29% in Cu₂O, whose band edge has d states.", "Of the 2.14 that the ions add to the mean permittivity, 0.55 comes from the vibration at 233 cm⁻¹ (kinetic energy 52% Se and 46% Ga), 0.39 from that at 222 cm⁻¹ (51% Ga and 40% Se) and 0.35 from that at 197 cm⁻¹ (51% Se and 38% Cu). The lowest vibration that adds 0.1 or more is at 80 cm⁻¹ (36% Cu, 25% Ga, 23% Te and 16% Se), and adds 0.11. The polar vibrations' mean frequency, weighted by what each adds and taken over inverse squares, is 184 cm⁻¹.", "The lowest optical vibration's kinetic energy is 41% Cu, 31% Te, 17% Se and 11% Ga, and the highest one's 56% Ga and 43% Se."], "on_the_method": {"known_error": "In our tests against measurements, in r²SCAN, electronic permittivities over 5, in transition metals' compounds, were typically 16% too high (12 crystals), and static ones under 20 in those compounds were 13% off (10, mostly measured at room temperature)."}}, "run_times": {"this_property": ["r²SCAN+rVV10 finite-difference Γ-point phonons with their ground state (8 atoms, 200 k-points): 3.0 min on 16 vCPUs (AMD EPYC).", "r²SCAN DFPT permittivity and Born charges with their ground state (8 atoms, 200 k-points, further k-points of its own for the field's response): 4.3 min on 16 vCPUs (AMD EPYC).", "Together these used 2.0 vCPU-hours."]}}